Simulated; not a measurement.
{"formula": "Ca4C3S", "space_group": "P-1", "property": "magnetic ground state among collinear orders", "method": {"name": "r²SCAN", "program": "dft", "known_error": "On metals with no moment on V to Ni or in an f shell in our tests, it told rightly whether a magnet has a net moment or is an antiferromagnet in 4 of 7, gave moments to 7 of 18 that have no magnetic order, and made weak magnets' moments several times too large. Its competing phases and elements may have used any of our builds. Put on one zero, their energies agreed within 0.13 meV per atom in nine of ten, but about one magnetic run in fifty ended in another state."}, "notes": ["The moments are spins alone, and a site's is that within a sphere whose radius is about 0.4 of its atom's shortest bond.", "A label such as Ca1 counts that element's sites, in the structure's order.", "r²SCAN can give a metal moments that are too large, or that the real one lacks, and can choose the wrong order."], "caution": "Some of these results are doubtful; see the notes after them.", "structure": {"cell": {"a": 3.893, "b": 6.047, "c": 7.232, "alpha": 76.49, "beta": 77, "gamma": 84.85}, "sites": [["Ca", "2i", 0.1961, 0.3455, 0.176], ["Ca", "2i", 0.4159, 0.1893, 0.701], ["C", "1a", 0, 0, 0], ["C", "2i", 0.1713, 0.7965, 0.0215], ["S", "1b", 0, 0, 0.5]], "relaxed_in": "r²SCAN", "starting_structure": "a calculated one from the Open Quantum Materials Database"}, "values": {"magnetic_order": "antiferromagnetic", "kind_of_order_is_decided_in_this_method": true, "net_moment_μB_per_formula_unit": 0.0, "site_moments_μB": {"Ca1": [0.05, -0.05], "Ca2": [0.03, -0.03], "C1": [0.01, -0.01], "S": [0.02, -0.02]}, "list_of_orders": [{"order": "the ground state's order (spins opposed in all of the Ca1–Ca1 pairs at 3.38 Å, all of the Ca1–Ca2 pairs at 3.45 Å, none of the Ca2–Ca2 pairs at 3.88 Å, none at 4.54 Å, all of the Ca1–Ca1 pairs at 5.26 Å, none of the bridged Ca2–Ca2 pairs at 5.44 Å, none of the bridged Ca1–Ca1 pairs at 5.52 Å and none of the Ca2–Ca2 pairs at 5.71 Å)", "energy_meV_per_magnetic_atom": -24}, {"order": "spins opposed in none of the Ca1–Ca1 pairs at 3.38 Å, all at 5.26 Å and none of the bridged Ca1–Ca1 pairs at 5.52 Å", "energy_meV_per_magnetic_atom": -23}, {"order": "spins opposed in all of the Ca2–Ca2 pairs at 3.88 Å, none at 4.54 Å, all of the bridged Ca2–Ca2 pairs at 5.44 Å and all of the Ca2–Ca2 pairs at 5.71 Å", "energy_meV_per_magnetic_atom": -21}, {"order": "spins opposed in all of the Ca1–Ca1 pairs at 3.38 Å, none of the Ca1–Ca2 pairs at 3.45 Å, none of the Ca2–Ca2 pairs at 3.88 Å, all at 4.54 Å, all of the Ca1–Ca1 pairs at 5.26 Å, all of the bridged Ca2–Ca2 pairs at 5.44 Å, all of the bridged Ca1–Ca1 pairs at 5.52 Å and all of the Ca2–Ca2 pairs at 5.71 Å", "energy_meV_per_magnetic_atom": -20}, {"order": "parallel spins", "energy_meV_per_magnetic_atom": 0}]}, "ground_state": {"method": "r²SCAN", "program": "dft", "energy_above_hull_meV_per_atom": 112}, "notes_on_the_results": {"notes": ["By their coarse meshes of k-points, the list's energies can be several meV off.", "Spins are opposed in all of the Ca1–Ca1 pairs at 3.36 Å and in all at 3.38 Å. Each spin is spread over several atoms or lies between them. The spin density's absolute value adds up to 1.20 μB per formula unit, and the moments within atomic spheres, without their signs, to 0.18. The state that counts as parallel spins has a net moment of 0.50 μB per formula unit, though part of that state's own spin density is opposed, so that its absolute value adds up to 0.79.", "This is the lowest state found from 21 collinear starts. The list's distances and energies, per Ca, are from rougher runs with fewer k-points, on the structure relaxed from parallel spins. With the two compared states relaxed and with the full k-points, this state lies 25 meV per Ca below parallel spins. Most of the moment lies outside the spheres of the atoms that count as magnetic, so these energies aren't couplings between those atoms' spins. The list leaves out the starts that lost their opposed spins, or that were compared only on other k-points, and some higher states."]}}